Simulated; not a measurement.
{"formula": "Ca4GaSb", "space_group": "Pnma", "property": "relaxed structure and formation energy", "method": {"name": "r²SCAN", "program": "dft", "known_error": "On alloys and other crystals with few anions or none in our tests, it missed measured formation enthalpies by 0.05 eV per atom and volumes by 1.5% on average. Its competing phases and elements may have used any of our builds. Put on one zero, their energies agreed within 0.13 meV per atom in nine of ten, but about one magnetic run in fifty ended in another state."}, "notes": ["A learned potential took the relaxation's first steps, and DFT finished it. No distortion of lower symmetry was looked for, except any that an order of spins or orbitals brings, so the crystal may be unstable against one.", "The values with spin–orbit coupling rest on a further run, with no atom moved. All the others leave it out.", "The hull is built from a list of measured and predicted phases of these elements, in the same method. Most of those were relaxed by a learned potential and then loosely by DFT, which in a few left the potential's cell as it was.", "A label such as Ca1 counts that element's sites, in the structure's order.", "The formation energy is relative to fcc Ca, α-Ga and rhombohedral Sb.", "Our list of phases has no other structure of this formula, so none was compared."], "caution": "Some of these results are doubtful; see the notes after them.", "values": {"formation_energy_eV_per_atom": -0.746, "energy_above_hull_meV_per_atom": 0, "cohesive_energy_eV_per_atom": 3.03, "band_gap_eV": 0.14, "gap_is_direct": false, "least_direct_gap_eV": 0.15, "density_g_per_cm3": 3.19, "volume_Å3_per_atom": 30.57, "magnetic_order": "none", "formation_energy_with_spin_orbit_eV_per_atom": -0.746, "band_gap_with_spin_orbit_eV": 0.14, "least_direct_gap_with_spin_orbit_eV": 0.15, "dimensions_of_bonding": 3, "is_polar": false, "nearest_neighbours_Å": {"Ca–Ga": 3.03, "Ca–Sb": 3.11}, "neighbours": {"Ca1": "3 Ga (1 at 3.06 and 2 at 3.18 Å), 1 Sb at 3.11 Å and 8 Ca at 3.43 to 3.80 Å [distorted cuboctahedron]", "Ca2": "1 Ga at 3.33 Å, 4 Sb (2 at 3.36 and 2 at 3.45 Å) and 6 Ca (2 at 3.73, 2 at 3.80 and 2 at 3.88 Å)", "Ca3": "2 Ga at 3.03 Å, 2 Sb at 3.13 and 3.19 Å and 8 Ca at 3.43 to 3.88 Å", "Ca4": "3 Ga (1 at 3.26 and 2 at 3.47 Å), 2 Sb at 3.58 Å and 8 Ca at 3.69 to 3.99 Å", "Ga": "9 Ca at 3.03 to 3.47 Å", "Sb": "9 Ca at 3.11 to 3.58 Å [tricapped trigonal prism]"}, "lowest_mixture_of_other_formulas": [{"formula": "Ca28Ga11", "space_group": "Imm2", "share_of_atoms": 0.501, "formation_energy_eV_per_atom": -0.362, "structure_is_from": "the Materials Project"}, {"formula": "Ca5Sb3", "space_group": "Pnma", "share_of_atoms": 0.444, "formation_energy_eV_per_atom": -1.194, "structure_is_from": "the Materials Project"}, {"formula": "Ca8Ga7", "space_group": "P2_13", "share_of_atoms": 0.054, "formation_energy_eV_per_atom": -0.519, "structure_is_by_analogy": true}], "energy_above_that_mixture_meV_per_atom": -6}, "structure": {"cell": {"a": 8.102, "b": 4.862, "c": 18.623}, "sites": [["Ca", "4c", 0.0118, 0.25, 0.0647], ["Ca", "4c", 0.035, 0.25, 0.7796], ["Ca", "4c", 0.1324, 0.25, 0.354], ["Ca", "4c", 0.1433, 0.25, 0.5576], ["Ga", "4c", 0.2416, 0.25, 0.9341], ["Sb", "4c", 0.2603, 0.25, 0.192]], "relaxed_in": "r²SCAN", "before_relaxation": {"source": "a guess, made by putting other elements into another crystal's structure, and relaxing or resizing it with learned potentials", "space_group": "Pnma", "cell": {"a": 8.175, "b": 4.795, "c": 18.809}, "sites": [["Ca", "4c", 0.0111, 0.25, 0.0654], ["Ca", "4c", 0.0387, 0.25, 0.7813], ["Ca", "4c", 0.1277, 0.25, 0.352], ["Ca", "4c", 0.1443, 0.25, 0.5565], ["Ga", "4c", 0.2419, 0.25, 0.9342], ["Sb", "4c", 0.2576, 0.25, 0.1915]]}}, "notes_on_the_results": {"notes": ["With a gap as narrow as this crystal's, r²SCAN can put the wrong valley lowest, as it does in Ge.", "The relaxed crystal is itself among the listed phases, one built by analogy with a form of Sr₄GaSb.", "No moments survive from a start with parallel spins.", "The band gap is indirect, from the zone-boundary point k = (0.5, 0, 0) to Γ. The least direct gap lies at Γ. Here k is in the reciprocal axes of the conventional cell.", "Spin–orbit coupling changes the gap by at most a third, and on average narrows the direct gaps by under a third of the least one, so the bands are taken not to be inverted by it. Its band edges weren't searched for again with spin–orbit coupling, so its gap with that may be too wide.", "In r²SCAN, a gap as narrow as this crystal's is often half the real one, or less."]}, "run_times": {"relaxation_and_ground_state": ["The learned potential PET-MAD, first guess at the structure, which DFT may not use (24 atoms): 9 s on 4 vCPUs (AMD EPYC).", "r²SCAN single point, 5 runs (24 atoms): from 16 s (16 k-points, light settings) to 1.9 min (18 k-points, spin-polarised) on 4 vCPUs (Intel Xeon), summing to 4.2 min.", "r²SCAN relaxation (24 atoms, 48 k-points, 6 steps): 48 s on 16 vCPUs (Intel Xeon).", "r²SCAN single point with band energies, 2 runs (24 atoms, 30 k-points): 33 s (bands at 19 k-points) and 50 s (bands at 57 k-points) on 16 vCPUs (Intel Xeon).", "r²SCAN+SOC single point with band energies, 2 runs (24 atoms, 16 k-points, bands at 14 k-points): 25 to 46 s each on 16 vCPUs.", "Together these used 71 vCPU-minutes."]}}